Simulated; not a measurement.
{"formula": "C26H31NO4", "space_group": "P1", "property": "spin–orbit splittings at the band edges", "method": {"name": "r²SCAN with spin–orbit coupling", "program": "dft", "known_error": "In our tests on 11 semiconductors with no atom heavier than tellurium, r²SCAN's split-off energies were typically 5% under the measured ones (in Carrier and Wei, arXiv:cond-mat/0403409), while its gaps are usually too narrow, and its spin splittings have had only one test against measurement (Sakano et al., arXiv:1205.3005)."}, "notes": ["The bands, and so the gap, were made self-consistent with spin–orbit coupling, with no atom moved.", "Coordinates of k are in the reciprocal axes of the conventional cell.", "The remaining notes are on the crystal's structure and ground state.", "In a crystal of molecules, the gap in r²SCAN+rVV10 was typically 35 to 45% narrower than by G₀W₀ in our tests."], "structure": {"cell": {"a": 7.494, "b": 8.34, "c": 9.855, "alpha": 80.06, "beta": 67.92, "gamma": 65.34}, "sites": [["C", "1a", 0, 0, 0], ["C", "1a", 0.0083, 0.1731, 0.1854], ["C", "1a", 0.0093, 0.0131, 0.8398], ["C", "1a", 0.1167, 0.7803, 0.5399], ["C", "1a", 0.1459, 0.6219, 0.6182], ["C", "1a", 0.1847, 0.8286, 0.0082], ["C", "1a", 0.2189, -0.0036, 0.7302], ["C", "1a", 0.2234, 0.9571, 0.3127], ["C", "1a", 0.2428, 0.7852, 0.3942], ["C", "1a", 0.3012, 0.4658, 0.5512], ["C", "1a", 0.3948, 0.9108, 0.7613], ["C", "1a", 0.395, 0.6278, 0.3271], ["C", "1a", 0.3985, 0.8262, 0.9076], ["C", "1a", 0.4248, 0.4683, 0.4053], ["C", "1a", 0.4577, 0.3243, 0.8877], ["C", "1a", 0.6108, 0.9451, 0.5206], ["C", "1a", 0.6085, 0.1487, 0.066], ["C", "1a", 0.7875, 0.9877, 0.0936], ["C", "1a", 0.836, 0.1806, 0.8152], ["C", "1a", 0.8803, 0.337, 0.8342], ["C", "1a", 0.8971, 0.4839, 0.026], ["C", "1a", 0.8921, 0.4941, 0.4457], ["C", "1a", 0.9211, 0.488, 0.158], ["C", "1a", 0.9277, 0.3278, 0.9717], ["C", "1a", 0.9697, 0.3335, 0.2411], ["C", "1a", 0.9929, 0.1676, 0.0487], ["H", "1a", 0.0487, 0.6197, 0.7317], ["H", "1a", 0.1609, 0.7231, 0.9735], ["H", "1a", 0.1873, 0.7951, 0.1193], ["H", "1a", 0.2134, 0.0541, 0.3799], ["H", "1a", 0.2233, 0.0496, 0.6209], ["H", "1a", 0.3246, 0.3425, 0.6133], ["H", "1a", 0.3563, 0.9369, 0.2115], ["H", "1a", 0.3169, 0.2955, 0.9355], ["H", "1a", 0.428, 0.4442, 0.9393], ["H", "1a", 0.4933, 0.6309, 0.2139], ["H", "1a", 0.4865, 0.3517, 0.7707], ["H", "1a", 0.4603, 0.1333, 0.1227], ["H", "1a", 0.5052, 0.687, 0.8869], ["H", "1a", 0.5338, 0.0889, 0.5162], ["H", "1a", 0.5489, 0.9768, 0.9123], ["H", "1a", 0.5467, 0.3474, 0.3524], ["H", "1a", 0.5414, 0.8868, 0.4729], ["H", "1a", 0.5944, 0.268, 0.1099], ["H", "1a", 0.7766, 0.9064, 0.4597], ["H", "1a", 0.7519, 0.4621, 0.8295], ["H", "1a", 0.7338, 0.5737, 0.4449], ["H", "1a", 0.7692, 0.9775, 0.2098], ["H", "1a", 0.7828, 0.869, 0.0646], ["H", "1a", 0.8392, 0.185, 0.7023], ["H", "1a", 0.8421, 0.6075, 0.9677], ["H", "1a", 0.8899, 0.4646, 0.5579], ["H", "1a", 0.8899, 0.6124, 0.1994], ["H", "1a", 0.9742, 0.9021, 0.8266], ["H", "1a", 1.0146, 0.3394, 0.7385], ["H", "1a", 0.9963, 0.9019, 0.5921], ["H", "1a", 0.9943, 0.5658, 0.3905], ["O", "1a", 0.0353, 0.0249, 0.2745], ["O", "1a", 0.4794, 0.9015, 0.9781], ["O", "1a", 0.5921, 0.8826, 0.6669], ["O", "1a", 0.9697, 0.3281, 0.3799], ["N", "1a", 0.634, 0.173, 0.9097]], "relaxed_in": "r²SCAN+rVV10", "starting_structure": "a measured one from the Crystallography Open Database"}, "values": {"r²SCAN_gap_without_the_coupling_eV": 3.64, "r²SCAN_gap_with_the_coupling_eV": 3.64, "valence_top_at": "near k = (0, 0.17, 0.33)", "conduction_bottom_at": "near k = (0.04, 0.46, 0.13)", "valence_spin_splitting_meV": 0, "conduction_spin_splitting_meV": 0, "conduction_spin_splitting_coefficient_α_eV_Å": "under 0.05"}, "ground_state": {"method": "r²SCAN+rVV10", "program": "dft", "energy_above_hull_meV_per_atom": 189, "magnetic_order": "none"}, "notes_on_the_results": {"notes": ["Without the coupling, neither edge is a threefold level that lies clear of the other bands, so no split-off energy is given.", "Spins at the valence edge: the band's two branches lie within 1 meV of each other. The edge lies 0.181 Å⁻¹ from the zone-boundary point k = (0, 0, 0.5), where time reversal makes them meet, and 2.3 meV higher than the band there. That is more than the splitting, so the edge has been moved by something else, and no linear coefficient describes it.", "Spins at the conduction edge: the band's two branches lie within 1 meV of each other. Near the zone-boundary point k = (0, 0.5, 0) they have no splitting that is linear in k, or one with a coefficient under 0.05 eV Å.", "The remaining notes are on the crystal's structure and ground state.", "Its volume ends 5% smaller than in the measured structure from which it began. The calculation leaves out thermal and zero-point expansion."]}, "run_times": {"this_property": ["r²SCAN single point, 2 runs (62 atoms): 9 s (18 k-points) and 31 s (80 k-points) on 16 vCPUs (AMD EPYC).", "r²SCAN single point with band energies, 3 runs (62 atoms, 18 k-points): from 13 s (bands at 15 k-points) to 37 s (bands at 93 k-points) on 16 vCPUs (AMD EPYC), summing to 78 s.", "r²SCAN+SOC single point with band energies (62 atoms, 18 k-points, with a search for the band edges over many further k-points): 2.3 min on 16 vCPUs (AMD EPYC).", "Together these used 68 vCPU-minutes."]}}